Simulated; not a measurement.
{"reaction": "ScEt3 + H2O → ScEt2(OH) + C2H6", "what": "Exchange of Et in triethylscandium with H2O, in the gas", "ligands": {"Et": "ethyl", "OH": "hydroxo"}, "about": "Each species is calculated as one uncharged molecule in vacuum, in its lowest form found, whatever its form in a real solid, liquid or vapour. Molecules are chosen to fill series, and some have never been made.", "series": ["Exchange of Et in MEt3 with H2O, in the gas", "Exchange of X in ScX3 with H2O, in the gas"], "method": {"program": "The DFT code, in Gaussian basis sets, with all electrons and scalar relativity (X2C).", "structures": "Shapes, conformers and spins were searched with the learned potential OrbMol-v2. The lowest few of each spin were then relaxed in PBE0-D3(BJ), which also gave the harmonic vibrations. That used x2c-TZVPPall on C and H, and the energies' basis on other atoms.", "energies": "Single points on those structures, each with a search for lower electronic states, in x2c-TZVPPall (quadruple zeta from K on) with added diffuse functions, and with no counterpoise correction. Open shells are unrestricted, and so is a singlet where that lowers it. Each species has the spin that is lowest in ωB97M-V, which is the main method. ωB97M(2) is a double hybrid.", "CCSD(T)": "On restricted Hartree–Fock orbitals, in x2c-TZVPPall, plus MP2's change on going to x2c-QZVPPall with added diffuse functions. Hf to Hg instead have cc-pwCVTZ-PP and cc-pwCVQZ-PP, with core potentials. The valence is correlated, with any shells just under it, and the rest is frozen. It isn't extrapolated to a complete basis.", "thermal_terms": "An ideal gas at 1 bar, of rigid rotors with PBE0-D3(BJ)'s unscaled harmonic vibrations. The entropy of modes under about 100 cm⁻¹ is damped by Grimme's formula. Only one conformer counts, so entropies and free energies of floppy molecules are rough. All the methods share these terms, and the spin–orbit shift.", "charges_and_bond_orders": "Intrinsic charges and spin populations come from the DFT code's own form of intrinsic atomic orbitals, and bond orders are Wiberg–Mayer indices in similar orbitals.", "spin_orbit_coupling": "Only degenerate radicals' first-order lowering is counted, from their PBE0 orbitals, or for a free atom from the DFT code's built-in PBE atom."}, "check_against_measurements": "This reaction counts as unchecked, as the check had too few cases like it. On 30 measured exchange enthalpies (nearly all the mean, per ligand, of replacing all of a centre's halides, methyls or hydrides with HF or water), ωB97M-V is off by a mean of 5 kJ/mol (11%), and passes the marks that were set beforehand.", "check_of_the_search": "Of 139 random reactions that were searched again, with 2.5 times the effort and other random starts, 0 of 263 species and 2 of 32 saddles came out over 4 kJ/mol lower. The largest fall in a barrier was 41 kJ/mol (13%). The reaction enthalpies moved by a mean of 0.1 kJ/mol (0.04%). That leaves out 1 whose repeat hadn't ended.", "products_less_reactants": {"enthalpy_at_298_K_kJ_per_mol": {"ωB97M-V": -197.1, "PBE0-D3(BJ)": -191.6, "r²SCAN-D4": -197.7, "ωB97M(2)": -201.4, "CCSD(T)": -196.9}, "agreement": "The 5 values agree on its sign. They span 10 kJ/mol, or 5% of ωB97M-V's.", "its_parts_kJ_per_mol": {"ωB97M-V electronic energy": -201.5, "spin–orbit shift": 0.0, "PBE0-D3(BJ) zero-point energy": 7.3, "heating to 298 K": -2.9}, "PBE0-D3(BJ)_entropy_at_298_K_J_per_mol_K": -1, "ωB97M-V_Gibbs_energy_at_1_bar_kJ_per_mol": {"298 K": -197, "500 K": -198, "700 K": -199}, "D3(BJ)_dispersion's_part_of_PBE0's_value_kJ_per_mol": 7.9}, "barrier": {"path": "One step, in the reactant's spin, in which one molecule of the co-reactant binds to the centre, and passes a hydrogen to the leaving ligand's donor atom. No other mechanism was searched, and one may be faster. Any complex of the two reactants isn't calculated here. Where a Lewis acid meets a base such as NH3 or H2O, the barrier from their complex can be higher by 100 kJ/mol or more.", "search": "It's the lowest found in 32 tries with the learned potential OrbMol-v2, refined in PBE0-D3(BJ). Only the potential's own saddle, which lies close by, was followed downhill to both sides.", "check_against_measurements": "This kind of step is unchecked, as the check had no such case. A check on 9 measured activation energies (of β-hydride elimination from alkyls of B, Al and Ga, and of the decay of SiH4, Si2H6 and GeH4) missed its marks, as only 5 gave a saddle in PBE0. With ωB97M-V added for such saddles, 9 of the same cases give one, and ωB97M-V is off by a mean of 10 kJ/mol (6.3%), and most on Si2H6, whose saddle lies under its products. Its changes between like molecules are 83% off, and too few are clear for a verdict.", "notes": ["The saddle lies below the separate reactants, which first bind to each other."], "from_the_separate_reactants_to_the_saddle_without_tunnelling": {"enthalpy_at_298_K_kJ_per_mol": {"ωB97M-V": -75.0, "PBE0-D3(BJ)": -81.2, "r²SCAN-D4": -84.7, "ωB97M(2)": -77.0, "CCSD(T)": -78.4}, "agreement": "The 5 values agree on its sign. They span 10 kJ/mol, or 13% of ωB97M-V's.", "its_parts_kJ_per_mol": {"ωB97M-V electronic energy": -74.0, "spin–orbit shift": 0.0, "PBE0-D3(BJ) zero-point energy": 3.8, "heating to 298 K": -4.8}, "PBE0-D3(BJ)_entropy_at_298_K_J_per_mol_K": -147, "ωB97M-V_Gibbs_energy_at_1_bar_kJ_per_mol": {"298 K": -31, "500 K": 0, "700 K": 30}, "D3(BJ)_dispersion's_part_of_PBE0's_value_kJ_per_mol": -8.5}, "saddle_in_PBE0-D3(BJ)": {"imaginary_wavenumber_cm⁻¹": 325, "breaking": [{"bond": "O–H", "length_Å": 1.089, "order": 0.54}, {"bond": "Sc–C", "length_Å": 2.315, "order": 0.44}], "forming": [{"bond": "C–H", "length_Å": 1.658, "order": 0.27}, {"bond": "Sc–O", "length_Å": 2.147, "order": 0.39}], "moving_hydrogen's_intrinsic_charge_e": 0.33, "centre's_intrinsic_charge_e": 1.32, "atoms_Å": "Sc 0.000 0.000 0.000; C -2.444 0.203 -0.132; C -1.877 -0.950 -0.967; H -3.533 0.222 -0.054; H -2.153 1.185 -0.534; H -2.102 0.171 0.924; H -2.191 -0.835 -2.008; H -2.281 -1.899 -0.601; C 1.886 -0.095 1.856; C 0.388 -0.227 2.127; H 2.259 0.903 2.090; H 2.508 -0.820 2.385; H 2.172 -0.252 0.787; H 0.042 0.511 2.851; H 0.135 -1.221 2.506; C 0.384 3.085 0.213; C 0.586 1.963 -0.806; H 0.956 2.911 1.129; H 0.682 4.073 -0.157; H -0.665 3.175 0.518; H 1.643 1.925 -1.109; H 0.028 2.186 -1.726; O 0.721 -1.630 -1.197; H -0.356 -1.515 -1.309; H 1.143 -1.553 -2.054"}}, "rates": {"method": "Transition-state theory for this one path, with no tunnelling or recrossing, for a free precursor molecule in 100 Pa of the co-reactant. It's capped where the step or its reverse would outrun the collisions of hard spheres 5 Å across. Where the two bind by over about 90 kJ/mol, most of the precursor can be held as their complex, and reacts more slowly than this. It's the forward rate alone, in the high-pressure limit, so a small molecule at a reactor's pressure can be far slower, and a surface far faster. The rates aren't checked against measurements, and an error of 10 kJ/mol changes one 8-fold at 300 °C. The methods share their entropies, whose error can be tenfold too, and isn't in the spread.", "200 °C": "In every method it's at the cap that the reactants' meeting sets, 10^7.0 per s, so the energies don't limit it.", "300 °C": "In every method it's at the cap that the reactants' meeting sets, 10^6.9 per s, so the energies don't limit it.", "400 °C": "In every method it's at the cap that the reactants' meeting sets, 10^6.9 per s, so the energies don't limit it."}, "species": [{"species": "ScEt3", "name": "triethylscandium", "formula": "C6H15Sc", "spin": "singlet", "starts_relaxed": {"by the learned potential": 36, "by DFT, until clearly higher": 1}, "in_PBE0-D3(BJ)": {"bonds_to_the_centre": [{"ligand": "Et", "count": 3, "distances_Å": {"Sc–C": 2.175}, "bond_order": 0.72, "relaxed_force_constant_N_per_m": 165, "ligand's_intrinsic_charge_e": -0.43}], "angles_degrees": {"C–Sc–C": [117, 118, 124]}, "centre's_charge_e": {"intrinsic": 1.3, "Bader": 1.83}, "dipole_moment_D": 0.8, "highest_filled_level_eV": -5.91, "orbital_gap_eV": 5.25, "zero_point_energy_kJ_per_mol": 492.4, "entropy_at_298_K_J_per_mol_K": 465, "strongest_harmonic_infrared_bands_[cm⁻¹,km/mol]": [[555, 122], [565, 108], [2716, 109], [2726, 80], [3051, 101]], "atoms_Å": "Sc 0.000 0.000 0.000; C -2.494 -0.423 -0.336; C -1.440 -1.427 -0.787; H -3.383 -0.856 0.128; H -2.827 0.232 -1.144; H -2.145 0.282 0.472; H -1.514 -1.641 -1.854; H -1.519 -2.364 -0.231; C 1.665 -1.309 1.407; C 0.685 -0.322 2.040; H 2.638 -0.856 1.208; H 1.834 -2.227 1.974; H 1.325 -1.720 0.416; H 1.203 0.434 2.629; H -0.036 -0.836 2.681; C -0.018 2.505 -0.512; C 0.964 1.549 -1.180; H -0.429 2.124 0.465; H 0.397 3.469 -0.210; H -0.896 2.703 -1.132; H 1.992 1.753 -0.866; H 0.911 1.599 -2.267"}}, {"species": "H2O", "name": "water", "formula": "H2O", "smiles": "O", "spin": "singlet"}, {"species": "ScEt2(OH)", "name": "diethyl(hydroxo)scandium", "formula": "C4H11OSc", "spin": "singlet", "starts_relaxed": {"by the learned potential": 32, "by DFT, until clearly higher": 2}, "in_PBE0-D3(BJ)": {"bonds_to_the_centre": [{"ligand": "Et", "count": 2, "distances_Å": {"Sc–C": 2.175}, "bond_order": 0.71, "relaxed_force_constant_N_per_m": 167, "ligand's_intrinsic_charge_e": -0.43}, {"ligand": "OH", "count": 1, "distances_Å": {"Sc–O": 1.87}, "bond_order": 0.95, "relaxed_force_constant_N_per_m": 338, "ligand's_intrinsic_charge_e": -0.47}], "angles_degrees": {"C–Sc–C": [119], "C–Sc–O": [119]}, "centre's_charge_e": {"intrinsic": 1.33, "Bader": 1.92}, "dipole_moment_D": 1.7, "highest_filled_level_eV": -5.93, "orbital_gap_eV": 5.07, "zero_point_energy_kJ_per_mol": 360.3, "entropy_at_298_K_J_per_mol_K": 425, "strongest_harmonic_infrared_bands_[cm⁻¹,km/mol]": [[325, 135], [712, 244], [2627, 218], [2637, 118], [4024, 161]], "atoms_Å": "Sc 0.000 0.000 0.000; C 0.530 -1.002 -2.302; C 0.642 -1.811 -1.019; H 0.087 0.035 -2.175; H -0.128 -1.431 -3.061; H 1.494 -0.791 -2.765; H -0.076 -2.633 -0.989; H 1.646 -2.203 -0.868; C -2.353 0.998 -0.225; C -1.980 0.042 0.896; H -1.551 1.142 -1.016; H -2.531 2.018 0.118; H -3.205 0.686 -0.832; H -2.531 -0.899 0.834; H -2.132 0.483 1.880; O 1.297 1.191 0.630; H 1.987 1.702 1.038"}}, {"species": "C2H6", "name": "ethane", "formula": "C2H6", "smiles": "CC", "spin": "singlet"}], "run_times": ["search over shapes, conformers and spins, with the learned potential OrbMol-v2, 4 runs (3 to 22 atoms): 12 to 167 s each on 4 vCPUs (AMD EPYC, Intel Xeon).", "PBE0-D3(BJ) relaxations and vibrations, in the DFT code, 2 runs (17 to 22 atoms): 173 to 195 s each on 8 vCPUs (AMD EPYC).", "single points in four functionals, with PBE0's charges and bond orders, in the DFT code, 3 runs (17 to 25 atoms): 95 to 221 s each on 8 vCPUs (AMD EPYC).", "PBE0-D3(BJ) relaxations and vibrations, in the DFT code, 2 runs (3 to 8 atoms): 7 to 12 s each on 4 vCPUs (AMD EPYC).", "single points in four functionals, with PBE0's charges and bond orders, in the DFT code, 2 runs (3 to 8 atoms): 13 to 19 s each on 4 vCPUs (AMD EPYC).", "CCSD(T) in a triple-zeta basis, and MP2 in a quadruple-zeta one, in the DFT code, 2 runs (22 to 25 atoms): 313 to 703 s each on 32 vCPUs (AMD EPYC, Intel Xeon).", "CCSD(T) in a triple-zeta basis, and MP2 in a quadruple-zeta one, in the DFT code, 2 runs (3 to 8 atoms): 3 to 8 s each on 4 vCPUs (AMD EPYC).", "CCSD(T) in a triple-zeta basis, and MP2 in a quadruple-zeta one, in the DFT code (17 atoms): 189 s on 16 vCPUs (AMD EPYC).", "search for the saddle point, with the learned potential OrbMol-v2 (25 atoms): 567 s on 4 vCPUs (AMD EPYC).", "PBE0-D3(BJ) saddle search and vibrations, in the DFT code (25 atoms): 188 s on 8 vCPUs (AMD EPYC)."]}